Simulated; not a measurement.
{"series": "added X (17.4 per nm², or 2 for each (1×1) cell of the unreconstructed face), on bare Ru(10-10)", "what_changes": "the halogen X", "about": "These values are gathered from the members' own records, and the series may have further members that aren't given here. A pair of members is compared in the methods that have both. The methods disagree on it if two put it in opposite orders, each by more than any stated margin, and it's otherwise too close to tell if one is within that margin. Signs are counted likewise. A percentage is null where the mean size is within the margin. Agreement between methods doesn't show that they're right.", "quantities": [{"quantity": "the mean energy of 1/2 X₂(g) → X(surface), in eV", "methods_and_checks": ["r²SCAN+rVV10, on the lowest structures that a search on learned potentials and DFT's relaxations found. A mean or a change counts from the starting surface. RPBE and rev-vdW-DF2 are single points on the r²SCAN+rVV10 structures and lattice, and of those only rev-vdW-DF2 has dispersion. The cell keeps the untreated lattice, so a modified layer can be strained. Energies have no zero-point, thermal or spin–orbit terms, and none is a barrier. Against measurements, r²SCAN+rVV10 overbound atoms on metals by a mean 12% of their bonds (28% for halogens), where RPBE erred by 5%, and its shifts of levels were off by 38%. Both missed our marks."], "members": [{"member": "F", "note": "Back bonds broken in the cell: 8. Added atoms that lie beneath a neighbour: 3. Atoms other than H, N, O, S and halogens that lie over 1.2 Å from the starting places that they best match: 1 Ru (up to 5.9 Å; 1 lifted by over 1.5 Å, and at most 3.1). Its own record lists a doubt.", "r²SCAN+rVV10": -3.01, "RPBE": -2.42, "rev-vdW-DF2": -2.75}, {"member": "Cl", "note": "Back bonds broken in the cell: 15. Added atoms that lie beneath a neighbour: 3. Atoms other than H, N, O, S and halogens that lie over 1.2 Å from the starting places that they best match: 2 Ru (up to 7.4 Å; 2 lifted by over 1.5 Å, and at most 6.0). Its own record lists a doubt.", "r²SCAN+rVV10": -1.66, "RPBE": -1.07, "rev-vdW-DF2": -1.47}, {"member": "Br", "note": "Back bonds broken in the cell: 16. Added atoms that lie beneath a neighbour: 4. Atoms other than H, N, O, S and halogens that lie over 1.2 Å from the starting places that they best match: 2 Ru (up to 7.0 Å; 2 lifted by over 1.5 Å, and at most 6.2). Its own record lists a doubt.", "r²SCAN+rVV10": -1.43, "RPBE": -0.81, "rev-vdW-DF2": -1.25}], "agreement": {"margin": 0.03, "all methods": {"on_each_member's_sign": {"agree": 3, "disagree": 0}, "on_each_pair's_order": {"agree": 3, "disagree": 0}}, "RPBE against r²SCAN+rVV10": {"on_each_member's_sign": {"agree": 3, "disagree": 0}, "on_each_pair's_order": {"agree": 3, "disagree": 0}, "mean_difference": 0.6, "mean_absolute_difference_as_percent_of_the_mean_size": 29.5, "mean_absolute_difference_in_changes_between_members_as_percent_of_their_mean_size": 1.9}, "rev-vdW-DF2 against r²SCAN+rVV10": {"on_each_member's_sign": {"agree": 3, "disagree": 0}, "on_each_pair's_order": {"agree": 3, "disagree": 0}, "mean_difference": 0.21, "mean_absolute_difference_as_percent_of_the_mean_size": 10.3, "mean_absolute_difference_in_changes_between_members_as_percent_of_their_mean_size": 5.1}}}, {"quantity": "the change of the work function, in eV", "methods_and_checks": ["r²SCAN+rVV10, on the lowest structures that a search on learned potentials and DFT's relaxations found. A mean or a change counts from the starting surface. RPBE and rev-vdW-DF2 are single points on the r²SCAN+rVV10 structures and lattice, and of those only rev-vdW-DF2 has dispersion. The cell keeps the untreated lattice, so a modified layer can be strained. Energies have no zero-point, thermal or spin–orbit terms, and none is a barrier. Against measurements, r²SCAN+rVV10 overbound atoms on metals by a mean 12% of their bonds (28% for halogens), where RPBE erred by 5%, and its shifts of levels were off by 38%. Both missed our marks. A rebuilt layer's shift of levels depends on the structure that its search ended in, which all the methods share. In 76 such layers a second search moved it by a mean 22% (0.24 eV) in r²SCAN+rVV10, and by up to 2 eV, with a change of sign. It moved 78 plain overlayers' shifts by a mean 4%, and seven of those by 0.05 to 0.5 eV."], "members": [{"member": "F", "note": "Its own record lists a doubt.", "r²SCAN+rVV10": 2.55, "RPBE": 2.54, "rev-vdW-DF2": 2.46}, {"member": "Cl", "note": "Its own record lists a doubt.", "r²SCAN+rVV10": 1.78, "RPBE": 1.92, "rev-vdW-DF2": 1.71}, {"member": "Br", "note": "Its own record lists a doubt.", "r²SCAN+rVV10": 1.48, "RPBE": 1.49, "rev-vdW-DF2": 1.28}], "agreement": {"margin": 0.03, "all methods": {"on_each_member's_sign": {"agree": 3, "disagree": 0}, "on_each_pair's_order": {"agree": 3, "disagree": 0}}, "RPBE against r²SCAN+rVV10": {"on_each_member's_sign": {"agree": 3, "disagree": 0}, "on_each_pair's_order": {"agree": 3, "disagree": 0}, "mean_difference": 0.0467, "mean_absolute_difference_as_percent_of_the_mean_size": 2.8, "mean_absolute_difference_in_changes_between_members_as_percent_of_their_mean_size": 14.0}, "rev-vdW-DF2 against r²SCAN+rVV10": {"on_each_member's_sign": {"agree": 3, "disagree": 0}, "on_each_pair's_order": {"agree": 3, "disagree": 0}, "mean_difference": -0.12, "mean_absolute_difference_as_percent_of_the_mean_size": 6.2, "mean_absolute_difference_in_changes_between_members_as_percent_of_their_mean_size": 12.1}}}, {"quantity": "the energy to take off RuX₃(g), in eV", "methods_and_checks": ["r²SCAN+rVV10. Each value is one local removal from the lowest structure that a search found, with ligands from within 5 Å. What stays behind was only relaxed, so a value is an upper bound, and can jump by several eV between members with the atom that was within reach and how well its hole heals. All the methods share those structures, so their agreement doesn't make such a jump a trend in etching. None has been checked against a measurement. RPBE and rev-vdW-DF2 are single points on the r²SCAN+rVV10 structures and lattice, and of those only rev-vdW-DF2 has dispersion. The cell keeps the untreated lattice, so a modified layer can be strained. Energies have no zero-point, thermal or spin–orbit terms, and none is a barrier."], "members": [{"member": "F", "note": "Bonds cut: 3 Ru–F. It had 3 of its 3 ligands already. Its own record lists a doubt.", "r²SCAN+rVV10": 2.49, "RPBE": 1.38, "rev-vdW-DF2": 2.31}, {"member": "Cl", "note": "Bonds cut: 3 Ru–Cl. It had 3 of its 3 ligands already. Its own record lists a doubt.", "r²SCAN+rVV10": 2.54, "RPBE": 1.56, "rev-vdW-DF2": 2.71}], "agreement": {"margin": 0.03, "all methods": {"on_each_member's_sign": {"agree": 2, "disagree": 0}, "on_each_pair's_order": {"agree": 1, "disagree": 0}}, "RPBE against r²SCAN+rVV10": {"on_each_member's_sign": {"agree": 2, "disagree": 0}, "on_each_pair's_order": {"agree": 1, "disagree": 0}, "mean_difference": -1.05, "mean_absolute_difference_as_percent_of_the_mean_size": 41.6, "mean_absolute_difference_in_changes_between_members_as_percent_of_their_mean_size": 260.0}, "rev-vdW-DF2 against r²SCAN+rVV10": {"on_each_member's_sign": {"agree": 2, "disagree": 0}, "on_each_pair's_order": {"agree": 1, "disagree": 0}, "mean_difference": -0.005, "mean_absolute_difference_as_percent_of_the_mean_size": 7.0, "mean_absolute_difference_in_changes_between_members_as_percent_of_their_mean_size": 700.0}}}, {"quantity": "the energy to take off RuX₄(g), in eV", "methods_and_checks": ["r²SCAN+rVV10. Each value is one local removal from the lowest structure that a search found, with ligands from within 5 Å. What stays behind was only relaxed, so a value is an upper bound, and can jump by several eV between members with the atom that was within reach and how well its hole heals. All the methods share those structures, so their agreement doesn't make such a jump a trend in etching. None has been checked against a measurement. RPBE and rev-vdW-DF2 are single points on the r²SCAN+rVV10 structures and lattice, and of those only rev-vdW-DF2 has dispersion. The cell keeps the untreated lattice, so a modified layer can be strained. Energies have no zero-point, thermal or spin–orbit terms, and none is a barrier."], "members": [{"member": "F", "note": "Bonds cut: 3 Ru–F. It had 4 of its 4 ligands already. Its own record lists a doubt.", "r²SCAN+rVV10": 1.23, "RPBE": -0.21, "rev-vdW-DF2": 1.07}, {"member": "Cl", "note": "Bonds cut: 3 Ru–Cl. It had 4 of its 4 ligands already. With the rest in its lowest known form it would be 2.10 eV in r²SCAN+rVV10, by a run with a doubt. Its own record lists a doubt.", "r²SCAN+rVV10": 2.28, "RPBE": 0.86, "rev-vdW-DF2": 2.13}, {"member": "Br", "note": "Bonds cut: 3 Ru–Br. It had 4 of its 4 ligands already. Its own record lists a doubt.", "r²SCAN+rVV10": 2.06, "RPBE": 0.4, "rev-vdW-DF2": 1.98}], "agreement": {"margin": 0.03, "all methods": {"on_each_member's_sign": {"agree": 2, "disagree": 1}, "on_each_pair's_order": {"agree": 3, "disagree": 0}}, "RPBE against r²SCAN+rVV10": {"on_each_member's_sign": {"agree": 2, "disagree": 1}, "on_each_pair's_order": {"agree": 3, "disagree": 0}, "mean_difference": -1.51, "mean_absolute_difference_as_percent_of_the_mean_size": 81.1, "mean_absolute_difference_in_changes_between_members_as_percent_of_their_mean_size": 22.9}, "rev-vdW-DF2 against r²SCAN+rVV10": {"on_each_member's_sign": {"agree": 3, "disagree": 0}, "on_each_pair's_order": {"agree": 3, "disagree": 0}, "mean_difference": -0.13, "mean_absolute_difference_as_percent_of_the_mean_size": 7.0, "mean_absolute_difference_in_changes_between_members_as_percent_of_their_mean_size": 7.6}}}]}